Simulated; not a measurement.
{"title": "Ge dissolved in Mo₃Si", "series": ["Ge in silicides, between the sites", "Ge in silicides, on a metal's site", "Ge in silicides, on a non-metal's site", "Guests in Mo₃Si, between the sites", "Guests in Mo₃Si, on the Mo site", "Guests in Mo₃Si, on the Si site"], "method": "Plane-wave PAW DFT in our DFT code, in a neutral periodic cell of the ideal crystal, of fixed size, at 0 K, with no zero-point energy or spin–orbit coupling. The learned potential PET-MAD-S 1.6 proposed starting structures, and gives none of the values. r²SCAN relaxed them with quicker settings: a 2×2×2 k-mesh, a smearing of 0.2 eV, coarser grids, larger cores for a host's late metals, and plane waves that fade out around 390 eV. r²SCAN's energies are single points at those structures, on a 5×5×5 mesh (interpolated from a coarser one) with that cutoff at 450 eV and a search for lower electronic and magnetic states, and are extrapolated from a smearing of 0.1 eV to none. PBEsol, RPBE and optB86b-vdW gave single points on the coarse mesh, with spin only where r²SCAN has moments and with those structures stretched to each one's own lattice, and take r²SCAN's correction for the mesh.", "definitions": "A solution energy is that of putting one guest atom in the crystal, and is positive where that costs energy. The guest comes from diamond-cubic Ge. A removed host atom goes to a reservoir at either of two limits. Each is where the host meets that pure element (body-centred cubic Mo; diamond-cubic Si) or, if that comes first, where the other element's vacancies cost nothing. Each method has its own limits, which are named as in r²SCAN. These are outer bounds, which ignore antisites, the host's other compounds and any that the guest would form. A relaxation volume is by how much the defect would swell a free crystal, from the cell's pressure. The strain energy is roughly what that swelling would take off the solution energy, and hasn't been taken off. A route's highest saddle includes the making of any vacancy, and so is its activation energy in equilibrium, along its easiest direction. Routes and sites that aren't listed aren't compared, and may be lower.", "known_errors": "These solution energies haven't been checked against measurements. Interstitials' barriers in compounds haven't been checked against measurements. In compounds, activation energies were on average 51% off the measured ones, and 9 of 10 were too high. That misses our mark for the values. In tests, a final mesh 1.6 times as dense moved 9 solution energies by 0.03 eV on average (0.9% of their size, and 0.06 eV at most). Cells of twice the size moved 15 solution energies by 0.05 eV on average (1.4% of their size, and 0.19 eV at most). VASP in our DFT code's place moved 9 solution energies by 0.01 eV on average (0.3% of their size, and 0.03 eV at most).", "doubts": ["Some of these results are doubtful; see the notes after them."], "host": {"name": "Mo₃Si", "structure": "Cr₃Si type (A15)", "space_group": "Pm-3n (223)", "r²SCAN lattice constants, Å": [4.884, 4.884, 4.884], "r²SCAN bulk modulus, GPa": 264, "supercell": "128 sites, at least 13.81 Å from their images", "formation energy, eV per atom": {"r²SCAN": -0.33, "PBEsol": -0.37, "RPBE": -0.31, "optB86b-vdW": -0.31}, "r²SCAN mean Bader charges, e": {"Mo": 0.21, "Si": -0.62}, "r²SCAN chemical potentials, in eV from the pure elements'": {"Mo-rich": {"Mo": 0.0, "Si": -1.32}, "Si-rich": {"Mo": -0.44, "Si": 0.0}}}, "sites": {"on the Mo site": {"solution energy, eV": {"against pure Mo": {"r²SCAN": 2.21, "PBEsol": 1.91, "RPBE": 1.97, "optB86b-vdW": 1.98}, "Mo-rich": {"r²SCAN": 2.21, "PBEsol": 1.91, "RPBE": 1.97, "optB86b-vdW": 1.98}, "Si-rich": {"r²SCAN": 1.77, "PBEsol": 1.42, "RPBE": 1.57, "optB86b-vdW": 1.57}}, "agreement": "r²SCAN, PBEsol, RPBE and optB86b-vdW put its value against pure Mo from 1.91 to 2.21 eV, a spread of 14% of r²SCAN's value.", "in r²SCAN": {"guest's nearest atoms' distances, Å": {"Mo": [2.4, 2.4, 2.99, 2.99, 3.0, 3.01, 3.01, 3.02, 3.02, 3.02], "Si": [2.74, 2.75, 2.76, 2.76]}, "guest's Bader charge, e": -0.12, "guest's Bader volume, Å³": 14.1, "guest's moment, μB": 0.0, "relaxation volume, Å³": 1.4, "those distances in the perfect crystal, Å": {"Mo": [2.44, 2.44, 2.99, 2.99, 2.99, 2.99, 2.99, 2.99, 2.99, 2.99], "Si": [2.73, 2.73, 2.73, 2.73]}, "guest's distance from the site, Å": 0.02, "largest move of a host atom, Å": 0.05, "strain energy of the fixed cell, eV": 0.0, "atoms around the guest (x y z from it, Å)": "Mo 2.40 0.02 -0.01; Mo -2.40 0.02 -0.01; Si 1.23 -2.45 -0.01; Si -1.23 0.02 2.46; Si -1.22 0.02 -2.47; Si 1.23 2.48 -0.01; Mo -1.22 -2.44 1.22; Mo -1.22 -2.44 -1.24; Mo 1.22 -1.21 2.45; Mo 1.22 -1.21 -2.47; Mo 1.22 1.25 2.45; Mo -1.22 2.47 1.22; Mo -1.22 2.47 -1.24; Mo 1.22 1.25 -2.47"}}, "on the Si site": {"solution energy, eV": {"against pure Si": {"r²SCAN": 0.7, "PBEsol": 0.68, "RPBE": 0.7, "optB86b-vdW": 0.61}, "Mo-rich": {"r²SCAN": -0.62, "PBEsol": -0.8, "RPBE": -0.52, "optB86b-vdW": -0.61}, "Si-rich": {"r²SCAN": 0.7, "PBEsol": 0.68, "RPBE": 0.7, "optB86b-vdW": 0.61}}, "agreement": "r²SCAN, PBEsol, RPBE and optB86b-vdW put its value against pure Si from 0.61 to 0.70 eV, a spread of 13% of r²SCAN's value.", "in r²SCAN": {"guest's nearest atoms' distances, Å": {"Mo": [2.75, 2.75, 2.75, 2.75, 2.75, 2.75, 2.75, 2.75, 2.75, 2.75, 2.75, 2.75]}, "guest's Bader charge, e": -0.65, "guest's Bader volume, Å³": 15.2, "guest's moment, μB": 0.0, "relaxation volume, Å³": 1.8, "those distances in the perfect crystal, Å": {"Mo": [2.73, 2.73, 2.73, 2.73, 2.73, 2.73, 2.73, 2.73, 2.73, 2.73, 2.73, 2.73]}, "guest's distance from the site, Å": 0.0, "largest move of a host atom, Å": 0.02, "strain energy of the fixed cell, eV": 0.0, "atoms around the guest (x y z from it, Å)": "Mo 2.46 1.23 0.00; Mo 2.46 -1.23 0.00; Mo 0.00 -2.46 1.23; Mo 1.23 0.00 2.46; Mo 1.23 0.00 -2.46; Mo 0.00 -2.46 -1.23; Mo -1.23 0.00 2.46; Mo -2.46 -1.23 0.00; Mo 0.00 2.46 1.23; Mo 0.00 2.46 -1.23; Mo -1.23 0.00 -2.46; Mo -2.46 1.23 0.00"}}, "added, as an interstitial": {"solution energy, eV": {"r²SCAN": 6.56, "PBEsol": 6.28, "RPBE": 6.07, "optB86b-vdW": 6.16}, "agreement": "r²SCAN, PBEsol, RPBE and optB86b-vdW put it from 6.07 to 6.56 eV, a spread of 7% of r²SCAN's value.", "in r²SCAN": {"form": "The guest lies off the sites, 1.05 Å from the nearest. Empty or shared site: Mo (1.1 Å from the guest). An atom of Mo (2.9 Å from the guest) stands on a site of Si. An atom of Si lies off the sites, 2.13 Å from the guest.", "guest's nearest atoms' distances, Å": {"Si": [2.13, 2.26], "Mo": [2.41, 2.46, 2.52, 2.6, 2.7]}, "guest's Bader charge, e": -1.15, "guest's Bader volume, Å³": 14.9, "guest's moment, μB": 0.0, "relaxation volume, Å³": 21.8, "atoms around the guest (x y z from it, Å)": "Si 0.03 -2.11 -0.31; Si -1.45 1.73 -0.05; Mo 1.36 1.56 1.24; Mo 1.36 1.59 -1.30; Mo -2.27 -1.10 -0.04; Mo 2.37 -1.07 0.01; Mo -1.18 0.19 2.42; Mo -1.22 0.21 -2.49; Mo 1.24 -1.05 -2.45; Si 1.25 -1.06 2.44", "strain energy of the fixed cell, eV": 0.21}}}, "compared": {"Mo-rich": {"lowest of these sites": {"r²SCAN": "Si site", "PBEsol": "Si site", "RPBE": "Si site", "optB86b-vdW": "Si site"}, "each route's highest saddle over the guest on its lowest site, eV": {"as an interstitial": {"r²SCAN": 8.33, "PBEsol": 8.26, "RPBE": 7.73, "optB86b-vdW": 7.89}, "by Mo vacancies": {"r²SCAN": 6.68, "PBEsol": 6.68, "RPBE": 6.03, "optB86b-vdW": 6.28}}, "lowest of these routes": {"r²SCAN": "by Mo vacancies", "PBEsol": "by Mo vacancies", "RPBE": "by Mo vacancies", "optB86b-vdW": "by Mo vacancies"}}, "Si-rich": {"lowest of these sites": {"r²SCAN": "Si site", "PBEsol": "Si site", "RPBE": "Si site", "optB86b-vdW": "Si site"}, "each route's highest saddle over the guest on its lowest site, eV": {"as an interstitial": {"r²SCAN": 7.01, "PBEsol": 6.78, "RPBE": 6.5, "optB86b-vdW": 6.67}, "by Mo vacancies": {"r²SCAN": 4.47, "PBEsol": 4.22, "RPBE": 3.99, "optB86b-vdW": 4.25}}, "lowest of these routes": {"r²SCAN": "by Mo vacancies", "PBEsol": "by Mo vacancies", "RPBE": "by Mo vacancies", "optB86b-vdW": "by Mo vacancies"}}}, "notes_on_the_results": {"doubts": ["The route as an interstitial has doubts, which its own record lists.", "The route by Mo vacancies has doubts, which its own record lists."]}, "run_times": ["r²SCAN relaxation of the perfect supercell, in our DFT code (128 atoms): 153 s on 16 vCPUs (Intel Xeon).", "r²SCAN single points at the full cutoff, on the fine mesh with a search for lower electronic states, and on the coarse mesh, in our DFT code, 7 runs (128 to 129 atoms): 40 to 60 s each on one H100.", "single points in PBEsol, RPBE, optB86b-vdW, in our DFT code, 4 runs (128 to 129 atoms): 11 to 26 s each on one H100.", "relaxations of a reference crystal or molecule in each functional, in our DFT code, 8 runs (1 to 8 atoms): 5 to 21 s each on 8 vCPUs (AMD EPYC).", "a search for single sites' forms with the learned potential PET-MAD-S 1.6, which only proposes structures, 2 runs (128 atoms): 136 to 164 s each on 4 vCPUs (AMD EPYC).", "r²SCAN relaxations of one site, in our DFT code, 2 runs (128 atoms): 157 to 161 s each on 8 vCPUs (AMD EPYC 9755).", "a search for forms and paths with the learned potential PET-MAD-S 1.6, which only proposes structures, 2 runs (129 atoms): 3,163 to 7,446 s each on 8 vCPUs (AMD EPYC).", "a stretch of the search for the lowest path, which is many r²SCAN relaxations and elastic bands, in our DFT code (129 atoms): 2,140 s on one H100."]}